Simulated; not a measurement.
{"subject": "A step of wet etching: the In–P bond of In(OH)₂(H₂O)–PH₂, attacked in water by HF₂⁻, with 3 further water molecules", "context": "The cluster is a free molecule that stands for one site of InP, with no lattice to hold it. A metal starts with at most four neighbours here, fewer than it has in many solids, and so may react far more easily than its film. Its levels include its uptake of water, which is taken to be fast, so they aren't like for like with a nonmetal's. It can take up only the case's own few waters, which it shares with any second metal, so it may still have too few. The etchant is met in buffered and dilute HF. Clusters and etchants are crossed systematically, so this needn't be a workable etch, and one step's rate isn't a film's etch rate.", "cluster_smiles": "[OH][In:1]([OH])(<-[OH2])[PH2:2]", "etchant_smiles": "[F-:3].F", "numbered_atoms": "1 is the centre, 2 leaves it, and 3 or an atom like it attacks. Protons on N, O, S and halogens are free to move, so the names are of the starting forms.", "total_charge": -1, "method": {"search": "A learned potential (OrbMol-v2), with a correction for the solvent that we fitted to DFT, searched at random for the complexes, intermediates and saddles, with protons passing directly or by way of the other molecules. It kept only paths on which the named etchant breaks the named bond, though a water may bind the centre too, and which leave the cluster's other bonds whole. So an attack by another of the molecules, on another bond or on a capping group may be faster. Most of that search ran on a quicker network that we taught to copy the potential, which then refined the lowest. A second search tried more of the waters on each metal, and other ways of sharing them and their protons, at the minima and saddles of the likelier paths, and a third did so again at those that then seemed to decide the barrier. DFT converged those that seemed clearly lower, and ωB97M-V chose among them. B3LYP-D4 binds each of a metal's ligands about 10 kJ/mol more weakly than ωB97M-V. That, and its liking for H₃O⁺, were then allowed for in choosing those forms, the paths and the side wells. All structures are closed shells, so no path by way of radicals, or of the solid's own electrons and holes, was searched.", "structures_and_vibrations": "B3LYP-D4 in PySCF, in a C-PCM continuum of water with SMD's radii (but at least 2 Å for metals), then converged the lowest candidates, followed each saddle downhill to both its ends by relaxations in short steps, and gave the vibrations, by differences of its forces. Its basis is def2-SVP on H to F, and def2-TZVP on heavier atoms without the main groups' f functions, with diffuse functions on N, chalcogens and halogens. Every structure, vibration and energy here is from DFT or beyond. ", "energies": "Final energies are single points by PySCF, in the def2-TZVPD basis with density fitting, in SMD's continuum of water at 25 °C, with SMD18's radii for Br and I and at least 2 Å for each metal. Elements past Kr have def2's scalar-relativistic core potentials, and there is no other relativity, no spin–orbit coupling and no counterpoise correction. The second continuum is C-PCM, with 1.2 times the van der Waals radii (1.32 Å for H, and at least 2.4 Å for metals) and no surface tensions. The values in a vacuum are on the same structures. There most ions with two or more negative charges don't bind their last electrons, which only the basis holds in. CCSD(T) is a composite estimate of its basis limit in a vacuum, with ωB97M-V's solvation energy added: Hartree–Fock in quadruple zeta, MP2's correlation extrapolated from triple and quadruple zeta (both by PySCF), and Psi4's DLPNO-CCSD(T) less its local MP2 in triple zeta, with its normal cut-offs, but for a tight one on pairs and looser ones on triples. The bases are jun-cc-pV(n+d)Z for H, B to F and Al to Cl, cc-pwCVnZ for the d block, and aug-cc-pwCVnZ less its highest diffuse shell for the heavier p block, with core potentials from Cu on. The d block's outer cores and the heavier p block's d shells are correlated, and other cores are frozen. On 14 small reactions of ours, the local approximation was 0.014 eV (0.6% of their mean size) from canonical CCSD(T) on average, and at most 0.04 eV (3%), and bound every complex a little too weakly.", "charges_and_bond_orders": "Charges, Wiberg's bond orders (both in intrinsic atomic orbitals) and frontier levels are ωB97M-V's in SMD. Atoms are numbered by their lines in that point's own structure, and angles are in degrees.", "free_energies": "A free energy adds to each method's energy the zero-point and thermal terms of a rigid rotor and harmonic oscillator, with Grimme's free-rotor entropy for soft modes, at 1 mol/L. Each state is the lowest arrangement that was found for it, with no symmetry number or entropy of conformers, so values are for one bond. Changes of conformer and of hydrogen bonds, the moves of protons away from an intermediate's centre or within the reactants' and products' complexes, and a metal's uptake of water are all taken to be fast.", "barriers_and_rates": "The barrier is the largest rise in free energy along the path, from the separate reactants, their complex, or any intermediate that is reached before that rise's top. B3LYP-D4, with estimated thermal terms, judges which minima off the path are so reached. But where such a minimum seemed deep enough to raise the barrier, and its way in lay within about 30 kJ/mol of that top, ωB97M-V at 25 °C settles it for all methods. Every method's barrier is along the path that is lowest by ωB97M-V, which needn't be its own lowest. Rates are Eyring's, with no tunnelling or recrossing. The continuum is that of pure water at 25 °C at every temperature, which is a rough stand-in for a hot or concentrated bath, and its own entropy is counted in the energy. Bringing molecules together costs a gas's entropy here, so a barrier from the separate reactants probably grows too fast with temperature, by roughly 15 kJ/mol in 100 K, and these rates give no reliable activation energy."}, "known_errors": "These calculations missed their check against measurements, in every method. On 31 measured rates of molecules in water, ωB97M-V's barriers are 13 kJ/mol (17%) off on average, which is over a hundredfold in rate. It orders 49 of 53 clearly different pairs of molecules' rates rightly, but its differences are about as far off as the measured ones are large. Against 19 etch rates of Si, Ge and their compounds, each taken as one site's barrier, it's 27 kJ/mol (30%) off, and orders only 16 of 21 clear pairs rightly, so it doesn't predict selectivities. Its 22 activation energies are 30 kJ/mol (51%) too low on average. No molecule tested an oxidation, fluoride's attack on Si, or any bond of Si or Ge but Si–O, and nothing tested HfO₂, ZrO₂, a low-k film or any III–V compound but AlN. For metals, ωB97M-V's barriers are 15 kJ/mol (29%) too low on average for eight exchanges on dissolved Al and Ga. Against nine etch rates of metals' oxides they are 44 (54%) too low, and order only 8 of 14 clear pairs rightly. In our own tests, three new searches in place of the one, with an earlier and less thorough way of following them up, moved 102 barriers by 4 kJ/mol (6%) on average, 13 of them by over 10, and by at most 26. Converging and vibrating the structures again in a triple-zeta basis on every atom moved 21 smaller cases' barriers by 1.2 kJ/mol (1.4%) on average, and by at most 4. The forces leave out the grid's response. Adding it, on a finer grid, moved 34 structures' free energies by 0.3 kJ/mol on average (0.4% of a typical barrier), and by at most 3.", "separate_reactants": {"about": "The zero of every level is the cluster alone at 1 mol/L, and the etchant together with its waters at 1 mol/L, each in the continuum. Its metal has taken up no more water there, so the other levels include any that it then binds. The etchant's waters are arranged as in a further search, for forms with fewer hydrogen bonds, whose softer vibrations lower the free energy. ", "cluster": {"centre": "In2", "centre's_charge": 1.38, "centre's_neighbours": [{"atoms": "In2–P5", "group": "PH₂, which leaves", "length_ang": 2.504, "bond_order": 0.9, "charge": -0.27}, {"atoms": "In2–O1", "group": "OH", "length_ang": 2.073, "bond_order": 0.56, "charge": -1.01, "hydrogen_bonds_accepted": 0, "angle_from_the_leaving_atom": 126}, {"atoms": "In2–O3", "group": "OH", "length_ang": 2.071, "bond_order": 0.56, "charge": -1.01, "hydrogen_bonds_accepted": 0, "angle_from_the_leaving_atom": 129}, {"atoms": "In2–O4", "group": "OH₂", "length_ang": 2.327, "bond_order": 0.24, "charge": -0.73, "hydrogen_bonds_accepted": 0, "angle_from_the_leaving_atom": 102}], "highest_filled_eV": -9.118, "lowest_empty_eV": 0.24}, "etchant_with_its_waters": {"molecules": "HF₂⁻ + 3 H₂O", "highest_filled_eV": -11.33, "imaginary_modes_counted_as_real_per_cm": ["52i"]}}, "mechanism": "binding first: the metal takes a new group, beside its waters or in place of one, and the bond breaks afterwards", "lowest_path_found": [{"point": "the reactants' complex", "molecules": "InH₉PO₄⁺ + 2 F⁻ + 2 H₂O", "free_energy_at_25_C_kJ_per_mol": {"ωB97M-V": -8.1, "PBE0-D3(BJ)": -10.3, "r²SCAN-D4": -23.9, "LC-ωPBE-D3(BJ)": -3.7, "ωB97M-V in C-PCM": -20.8}, "energy_without_thermal_terms_by_ωB97M-V_kJ_per_mol": -106.6, "centre": "In2", "centre's_charge": 1.35, "centre's_neighbours": [{"atoms": "In2–P5", "group": "PH₂, which leaves", "length_ang": 2.5, "bond_order": 0.93, "charge": -0.26}, {"atoms": "In2–O1", "group": "OH₂", "length_ang": 2.22, "bond_order": 0.34, "charge": -0.78, "hydrogen_bonds_accepted": 0, "angle_from_the_leaving_atom": 116}, {"atoms": "In2–O3", "group": "OH", "length_ang": 2.082, "bond_order": 0.53, "charge": -0.95, "hydrogen_bonds_accepted": 1, "angle_from_the_leaving_atom": 136}, {"atoms": "In2–O4", "group": "OH₂", "length_ang": 2.362, "bond_order": 0.25, "charge": -0.76, "hydrogen_bonds_accepted": 0, "angle_from_the_leaving_atom": 99}, {"atoms": "In2–O8", "group": "OH₂", "length_ang": 2.357, "bond_order": 0.25, "charge": -0.76, "hydrogen_bonds_accepted": 0, "angle_from_the_leaving_atom": 99}]}, {"point": "saddle 1", "what": "Between the two ends of its descents, In2–F6 forms.", "unstable_mode_per_cm": "89i", "that_mode_mostly_changes": ["In2–F6"], "free_energy_at_25_C_kJ_per_mol": {"ωB97M-V": 15.5, "PBE0-D3(BJ)": 10.7, "r²SCAN-D4": -0.3, "LC-ωPBE-D3(BJ)": 18.6, "ωB97M-V in C-PCM": -0.5}, "energy_without_thermal_terms_by_ωB97M-V_kJ_per_mol": -76.6, "centre": "In2", "centre's_charge": 1.36, "centre's_neighbours": [{"atoms": "In2–P5", "group": "PH₂, which leaves", "length_ang": 2.496, "bond_order": 0.94, "charge": -0.24}, {"atoms": "In2–O1", "group": "OH₂", "length_ang": 2.193, "bond_order": 0.34, "charge": -0.78, "hydrogen_bonds_accepted": 0, "angle_from_the_leaving_atom": 123}, {"atoms": "In2–O3", "group": "OH", "length_ang": 2.092, "bond_order": 0.52, "charge": -0.96, "hydrogen_bonds_accepted": 1, "angle_from_the_leaving_atom": 122}, {"atoms": "In2–O4", "group": "OH₂", "length_ang": 2.211, "bond_order": 0.33, "charge": -0.77, "hydrogen_bonds_accepted": 0, "angle_from_the_leaving_atom": 117}, {"atoms": "In2–F6", "group": "F", "length_ang": 2.663, "bond_order": 0.13, "charge": -0.73, "hydrogen_bonds_accepted": 2, "angle_from_the_leaving_atom": 83}]}, {"point": "intermediate 1", "what": "an intermediate with the bond whole, and a new group other than water on the metal", "molecules": "InH₇PO₃F + F⁻ + 3 H₂O", "free_energy_at_25_C_kJ_per_mol": {"ωB97M-V": -20.2, "PBE0-D3(BJ)": -19.9, "r²SCAN-D4": -35.9, "LC-ωPBE-D3(BJ)": -13.8, "ωB97M-V in C-PCM": -37.9}, "energy_without_thermal_terms_by_ωB97M-V_kJ_per_mol": -116.8, "centre": "In2", "centre's_charge": 1.35, "centre's_neighbours": [{"atoms": "In2–P5", "group": "PH₂, which leaves", "length_ang": 2.51, "bond_order": 0.92, "charge": -0.27}, {"atoms": "In2–O1", "group": "OH₂", "length_ang": 2.239, "bond_order": 0.32, "charge": -0.77, "hydrogen_bonds_accepted": 0, "angle_from_the_leaving_atom": 122}, {"atoms": "In2–O3", "group": "OH", "length_ang": 2.088, "bond_order": 0.52, "charge": -0.95, "hydrogen_bonds_accepted": 1, "angle_from_the_leaving_atom": 136}, {"atoms": "In2–F7", "group": "F", "length_ang": 2.158, "bond_order": 0.34, "charge": -0.69, "hydrogen_bonds_accepted": 1, "angle_from_the_leaving_atom": 100}, {"atoms": "In2–O9", "group": "OH₂", "length_ang": 2.415, "bond_order": 0.22, "charge": -0.77, "hydrogen_bonds_accepted": 0, "angle_from_the_leaving_atom": 94}]}, {"point": "saddle 2", "what": "Between the two ends of its descents, H17 moves from F7 to P5.", "unstable_mode_per_cm": "812i", "that_mode_mostly_changes": ["F7–H17", "P5–H17"], "free_energy_at_25_C_kJ_per_mol": {"ωB97M-V": 54.6, "PBE0-D3(BJ)": 48.3, "r²SCAN-D4": 31.1, "LC-ωPBE-D3(BJ)": 44.7, "ωB97M-V in C-PCM": 42.2}, "energy_without_thermal_terms_by_ωB97M-V_kJ_per_mol": -23.6, "centre": "In2", "centre's_charge": 1.43, "centre's_neighbours": [{"atoms": "In2–P5", "group": "PH₃, which leaves", "length_ang": 2.549, "bond_order": 0.67, "charge": -0.05}, {"atoms": "In2–O1", "group": "OH", "length_ang": 2.071, "bond_order": 0.58, "charge": -1.0, "hydrogen_bonds_accepted": 0, "angle_from_the_leaving_atom": 127}, {"atoms": "In2–O3", "group": "OH", "length_ang": 2.099, "bond_order": 0.49, "charge": -0.96, "hydrogen_bonds_accepted": 1, "angle_from_the_leaving_atom": 114}, {"atoms": "In2–O4", "group": "OH₂", "length_ang": 2.363, "bond_order": 0.23, "charge": -0.76, "hydrogen_bonds_accepted": 0, "angle_from_the_leaving_atom": 92}, {"atoms": "In2–F6", "group": "F", "length_ang": 2.155, "bond_order": 0.34, "charge": -0.71, "hydrogen_bonds_accepted": 1, "angle_from_the_leaving_atom": 91}], "other_changing_bonds": [{"atoms": "P5–H17", "length_ang": 1.614, "bond_order": 0.63}, {"atoms": "F7–H17", "length_ang": 1.255, "bond_order": 0.3}]}, {"point": "intermediate 2", "what": "an intermediate with the bond whole, and a new group other than water on the metal", "molecules": "InH₉PO₄F + F⁻ + 2 H₂O", "free_energy_at_25_C_kJ_per_mol": {"ωB97M-V": 16.2, "PBE0-D3(BJ)": 26.5, "r²SCAN-D4": 0.9, "LC-ωPBE-D3(BJ)": 12.8, "ωB97M-V in C-PCM": -4.9}, "energy_without_thermal_terms_by_ωB97M-V_kJ_per_mol": -68.2, "centre": "In2", "centre's_charge": 1.48, "centre's_neighbours": [{"atoms": "In2–P5", "group": "PH₃, which leaves", "length_ang": 2.763, "bond_order": 0.42, "charge": 0.19}, {"atoms": "In2–O1", "group": "OH₂", "length_ang": 2.302, "bond_order": 0.27, "charge": -0.76, "hydrogen_bonds_accepted": 0, "angle_from_the_leaving_atom": 170}, {"atoms": "In2–O3", "group": "OH", "length_ang": 2.118, "bond_order": 0.48, "charge": -0.95, "hydrogen_bonds_accepted": 1, "angle_from_the_leaving_atom": 86}, {"atoms": "In2–O4", "group": "OH₂", "length_ang": 2.325, "bond_order": 0.26, "charge": -0.78, "hydrogen_bonds_accepted": 0, "angle_from_the_leaving_atom": 86}, {"atoms": "In2–F6", "group": "F", "length_ang": 2.101, "bond_order": 0.41, "charge": -0.74, "hydrogen_bonds_accepted": 0, "angle_from_the_leaving_atom": 98}, {"atoms": "In2–O8", "group": "OH", "length_ang": 2.108, "bond_order": 0.49, "charge": -0.96, "hydrogen_bonds_accepted": 1, "angle_from_the_leaving_atom": 90}], "imaginary_modes_counted_as_real_per_cm": ["12i"]}, {"point": "saddle 3", "what": "Between the two ends of its descents, In2–P5 breaks.", "unstable_mode_per_cm": "39i", "that_mode_mostly_changes": ["In2–P5"], "free_energy_at_25_C_kJ_per_mol": {"ωB97M-V": 20.4, "PBE0-D3(BJ)": 35.5, "r²SCAN-D4": 11.6, "LC-ωPBE-D3(BJ)": 22.9, "ωB97M-V in C-PCM": 2.9}, "energy_without_thermal_terms_by_ωB97M-V_kJ_per_mol": -61.2, "centre": "In2", "centre's_charge": 1.58, "centre's_neighbours": [{"atoms": "In2–P5", "group": "PH₃, which leaves", "length_ang": 3.668, "bond_order": 0.11, "charge": 0.07}, {"atoms": "In2–O1", "group": "OH₂", "length_ang": 2.228, "bond_order": 0.31, "charge": -0.76, "hydrogen_bonds_accepted": 0, "angle_from_the_leaving_atom": 157}, {"atoms": "In2–O3", "group": "OH", "length_ang": 2.071, "bond_order": 0.53, "charge": -0.94, "hydrogen_bonds_accepted": 1, "angle_from_the_leaving_atom": 66}, {"atoms": "In2–O4", "group": "OH₂", "length_ang": 2.294, "bond_order": 0.27, "charge": -0.77, "hydrogen_bonds_accepted": 0, "angle_from_the_leaving_atom": 76}, {"atoms": "In2–F6", "group": "F", "length_ang": 2.09, "bond_order": 0.42, "charge": -0.73, "hydrogen_bonds_accepted": 0, "angle_from_the_leaving_atom": 110}, {"atoms": "In2–O8", "group": "OH", "length_ang": 2.07, "bond_order": 0.54, "charge": -0.96, "hydrogen_bonds_accepted": 1, "angle_from_the_leaving_atom": 80}]}, {"point": "the products' complex", "molecules": "InH₄O₃F₂⁻ + H₃P + 3 H₂O", "free_energy_at_25_C_kJ_per_mol": {"ωB97M-V": 3.7, "PBE0-D3(BJ)": 20.2, "r²SCAN-D4": -2.7, "LC-ωPBE-D3(BJ)": 7.6, "ωB97M-V in C-PCM": -20.2}, "energy_without_thermal_terms_by_ωB97M-V_kJ_per_mol": -73.5, "centre": "In2", "centre's_charge": 1.61, "centre's_neighbours": [{"atoms": "In2–P5", "group": "PH₃, which leaves", "length_ang": 4.245, "bond_order": 0, "charge": 0.03}, {"atoms": "In2–O1", "group": "OH", "length_ang": 2.078, "bond_order": 0.53, "charge": -0.94, "hydrogen_bonds_accepted": 1}, {"atoms": "In2–O3", "group": "OH₂", "length_ang": 2.312, "bond_order": 0.26, "charge": -0.76, "hydrogen_bonds_accepted": 0}, {"atoms": "In2–F6", "group": "F", "length_ang": 2.089, "bond_order": 0.4, "charge": -0.69, "hydrogen_bonds_accepted": 1}, {"atoms": "In2–F7", "group": "F", "length_ang": 2.093, "bond_order": 0.42, "charge": -0.74, "hydrogen_bonds_accepted": 0}, {"atoms": "In2–O10", "group": "OH", "length_ang": 2.077, "bond_order": 0.52, "charge": -0.94, "hydrogen_bonds_accepted": 1}]}], "barrier": {"at_25_C_kJ_per_mol": {"ωB97M-V": 79.3, "PBE0-D3(BJ)": 71.1, "r²SCAN-D4": 69.7, "LC-ωPBE-D3(BJ)": 62.5, "ωB97M-V in C-PCM": 89.6}, "range_over_the_methods_kJ_per_mol": 27.1, "that_range_as_percent_of_ωB97M-V's_barrier": 34, "by_ωB97M-V_it_runs": "from intermediate 3, a side well that is reached more easily than that top, to saddle 2", "its_parts_by_ωB97M-V_kJ_per_mol": {"energy_in_a_vacuum": 146.8, "the_continuum": -55.2, "zero_point_energy": -14.3, "thermal_enthalpy": -1.3, "minus_T_times_entropy": 3.3}, "the_same_rise_by_the_structures'_B3LYP-D4_kJ_per_mol": 73.1}, "rates": [{"celsius": 25, "barrier_by_ωB97M-V_kJ_per_mol": 79.3, "log10_of_the_rate_per_second_with_1_mol_per_L_of_etchant": {"ωB97M-V": -1.1, "PBE0-D3(BJ)": 0.3, "r²SCAN-D4": 0.6, "LC-ωPBE-D3(BJ)": 1.8, "ωB97M-V in C-PCM": -2.9}}, {"celsius": 80, "barrier_by_ωB97M-V_kJ_per_mol": 79.7, "log10_of_the_rate_per_second_with_1_mol_per_L_of_etchant": {"ωB97M-V": 1.1, "PBE0-D3(BJ)": 2.3, "r²SCAN-D4": 2.5, "LC-ωPBE-D3(BJ)": 3.6, "ωB97M-V in C-PCM": -0.4}}], "other_minima": [{"point": "intermediate 3", "what": "an intermediate with the bond whole, and a new group other than water on the metal", "molecules": "InH₅PO₂F₂⁻ + 4 H₂O", "free_energy_at_25_C_kJ_per_mol": {"ωB97M-V": -24.7, "PBE0-D3(BJ)": -22.8, "r²SCAN-D4": -38.6, "LC-ωPBE-D3(BJ)": -17.8, "ωB97M-V in C-PCM": -47.4}, "energy_without_thermal_terms_by_ωB97M-V_kJ_per_mol": -115.3, "centre": "In2", "centre's_charge": 1.36, "centre's_neighbours": [{"atoms": "In2–P5", "group": "PH₂, which leaves", "length_ang": 2.517, "bond_order": 0.89, "charge": -0.29}, {"atoms": "In2–O1", "group": "OH₂", "length_ang": 2.262, "bond_order": 0.29, "charge": -0.75, "hydrogen_bonds_accepted": 0, "angle_from_the_leaving_atom": 116}, {"atoms": "In2–O3", "group": "OH", "length_ang": 2.096, "bond_order": 0.51, "charge": -0.95, "hydrogen_bonds_accepted": 1, "angle_from_the_leaving_atom": 136}, {"atoms": "In2–F6", "group": "F", "length_ang": 2.177, "bond_order": 0.32, "charge": -0.7, "hydrogen_bonds_accepted": 1, "angle_from_the_leaving_atom": 98}, {"atoms": "In2–F7", "group": "F", "length_ang": 2.178, "bond_order": 0.32, "charge": -0.7, "hydrogen_bonds_accepted": 1, "angle_from_the_leaving_atom": 97}]}], "net_reaction": {"about": "That bond's reaction with the neutral reagent, between separate molecules in the continuum with no explicit water, each at 1 mol/L but for water, which is pure. Against eight measured equilibria, ωB97M-V's net reactions are 28 kJ/mol (109%) too favourable for the four in which HF replaces a borate's OH, and 6 (47%) off on average for the rest. Against the NBS tables (Wagman et al., J. Phys. Chem. Ref. Data 11, Suppl. 2, 1982), ωB97M-V in SMD hydrates a lone HF 14 kJ/mol (43%) too weakly, and a water 4 kJ/mol (16%) too strongly, which by itself makes the side with HF too high.", "smiles": "F + [OH][In]([OH])(<-[OH2])[PH2] >> P + [OH][In]([OH])(<-[OH2])[F]", "free_energy_at_25_C_kJ_per_mol": {"ωB97M-V": -19.4, "PBE0-D3(BJ)": -7.4, "r²SCAN-D4": -18.3, "LC-ωPBE-D3(BJ)": -23.5, "CCSD(T)": -17.1, "ωB97M-V in C-PCM": -15.3}, "energy_without_thermal_terms_by_ωB97M-V_kJ_per_mol": -11.1}, "other_saddles_or_held_points": {"about": "These are the structures' own B3LYP-D4 energies, with no thermal terms, above the reactants' complex. None is on the paths above.", "list": [{"between": ["intermediate 3", "intermediate 1"], "is_a_saddle": true, "energy_kJ_per_mol": 16.9, "changing_bonds_ang": ["In–F 2.90"]}, {"between": ["the products' complex", "an intermediate with the bond whole, and a new group other than water on the metal"], "is_a_saddle": true, "energy_kJ_per_mol": 49.8, "changing_bonds_ang": ["In–P 3.68"]}, {"between": ["intermediate 3", "an intermediate with the bond whole, and a new group other than water on the metal"], "is_a_saddle": true, "energy_kJ_per_mol": 89.3, "changing_bonds_ang": ["P–H 1.66", "O–H 1.29"]}]}, "starts_in_the_search": 9278, "series": ["In(OH)₂(H₂O) bound to an element of group V, in which what changes is the group that leaves", "M(OH)₂(H₂O)–PH₂, in which what changes is the element M", "In(OH)₂(H₂O)–PH₂ with each etchant"], "structures_ang": {"the separate cluster": ["O -0.096 2.036 -0.997", "In -0.152 0.070 -0.342", "O -2.199 -0.235 -0.430", "O -0.206 0.541 1.936", "P 1.709 -1.598 -0.503", "H 0.818 2.290 -1.194", "H -2.398 -1.174 -0.298", "H -0.864 1.218 2.169", "H 0.638 0.872 2.288", "H 0.824 -2.685 -0.745", "H 1.926 -1.335 -1.884"], "the reactants' complex": ["O -0.255 -1.579 -0.402", "In -0.697 -0.099 1.193", "O 0.357 1.638 0.741", "O -2.368 0.517 -0.358", "P -2.163 -0.894 3.055", "F 2.290 -1.695 -0.280", "F -1.406 -0.570 -2.430", "O 1.369 -0.935 1.963", "O 2.294 0.878 -1.008", "O 0.633 0.927 -3.263", "H 0.743 -1.684 -0.495", "H -0.238 2.274 0.315", "H -2.435 1.482 -0.439", "H -2.067 0.176 -1.262", "H -2.990 0.262 3.011", "H -1.307 -0.370 4.064", "H -0.632 -1.262 -1.282", "H 1.870 -1.246 1.143", "H 1.906 -0.229 2.356", "H 1.611 1.206 -0.365", "H 2.374 -0.082 -0.788", "H -0.137 0.377 -2.978", "H 1.246 0.908 -2.491"], "saddle 1": ["O -1.026 0.290 1.621", "In 0.418 -1.079 0.699", "O -1.115 -2.229 -0.142", "O 0.929 0.017 -1.152", "P 2.311 -2.122 1.947", "F 1.325 1.137 1.863", "F -2.621 1.366 0.035", "O 2.639 1.830 -0.191", "O -1.159 1.346 -2.073", "O -3.517 -1.081 -0.636", "H -0.320 0.944 1.873", "H -0.752 -2.875 -0.766", "H 0.146 0.532 -1.524", "H 1.630 0.698 -0.940", "H 2.387 -3.249 1.081", "H 3.279 -1.372 1.223", "H -1.676 0.752 0.974", "H 3.550 1.512 -0.108", "H 2.193 1.613 0.688", "H -1.754 1.417 -1.268", "H -0.918 2.256 -2.301", "H -2.657 -1.555 -0.497", "H -3.292 -0.150 -0.407"], "intermediate 1": ["O -0.928 0.484 -1.095", "In -0.013 1.123 0.847", "O 1.316 -0.443 1.224", "O 1.633 -1.682 -1.184", "P -0.384 3.424 1.778", "F 1.088 0.512 -2.663", "F -1.639 0.081 1.810", "O -1.733 -2.505 1.622", "O 1.782 1.829 -0.605", "O -1.109 -2.216 -1.054", "H -0.210 0.526 -1.804", "H 0.883 -1.088 1.804", "H 1.501 -0.926 -1.806", "H 1.574 -1.254 -0.287", "H -0.027 4.075 0.565", "H -1.775 3.406 1.481", "H -1.689 -1.519 1.758", "H -1.301 -2.425 -0.108", "H -1.009 -2.868 2.155", "H 1.696 2.779 -0.783", "H 1.616 1.370 -1.488", "H -0.124 -2.196 -1.117", "H -1.146 -0.489 -1.050"], "saddle 2": ["O 1.098 2.555 2.261", "In 0.242 1.187 0.962", "O 0.041 1.729 -1.056", "O 2.466 0.723 0.312", "P -0.249 -1.273 1.410", "F -1.802 1.726 1.383", "F -1.948 -2.059 -0.743", "O 2.243 -1.355 -1.354", "O -0.177 -0.638 -2.307", "O -3.405 0.273 -0.213", "H 0.403 2.935 2.819", "H -0.788 2.220 -1.163", "H 2.460 -0.062 -0.309", "H 3.007 0.453 1.071", "H 0.945 -2.003 1.561", "H -0.820 -1.404 2.691", "H -1.210 -1.853 0.251", "H 2.870 -1.354 -2.093", "H 1.355 -1.153 -1.762", "H -0.850 -1.155 -1.814", "H -0.160 0.260 -1.867", "H -2.911 -0.547 -0.416", "H -2.809 0.794 0.376"], "intermediate 2": ["O 0.639 1.444 -1.743", "In 0.326 -0.575 -0.683", "O -1.644 -0.652 -1.458", "O -0.463 0.734 1.068", "P -0.383 -2.759 0.854", "F 1.157 -1.618 -2.307", "F 0.320 3.025 0.191", "O 2.168 -0.450 0.333", "O 2.734 2.123 1.011", "O -3.109 0.285 0.515", "H 1.546 1.530 -2.078", "H -1.706 -0.084 -2.241", "H -1.450 0.669 1.040", "H -0.234 1.683 0.836", "H 0.295 -3.974 0.627", "H -1.717 -3.214 0.834", "H 0.534 2.170 -1.037", "H 2.582 1.171 0.765", "H 2.854 -0.857 -0.218", "H -0.188 -2.629 2.244", "H 1.889 2.555 0.750", "H -3.499 -0.466 0.986", "H -2.650 -0.112 -0.289"], "saddle 3": ["O 0.473 1.942 -1.737", "In 0.461 -0.170 -1.028", "O -1.481 -0.793 -1.389", "O -0.299 0.793 0.911", "P -0.576 -3.041 1.004", "F 1.238 -0.816 -2.857", "F 0.502 3.193 0.409", "O 2.201 -0.505 0.042", "O 2.904 2.022 0.924", "O -2.935 0.077 0.640", "H 1.238 2.153 -2.296", "H -1.494 -1.686 -1.765", "H -1.281 0.690 0.957", "H -0.092 1.771 0.862", "H -0.355 -4.059 1.971", "H -1.719 -3.659 0.433", "H 0.514 2.564 -0.920", "H 2.702 1.106 0.611", "H 2.865 -0.887 -0.552", "H -1.315 -2.201 1.877", "H 2.064 2.512 0.772", "H -3.113 -0.634 1.274", "H -2.502 -0.372 -0.143"], "the products' complex": ["O -2.258 -0.064 -0.913", "In -0.636 -1.135 -0.178", "O 0.537 0.843 -0.413", "O -1.194 1.989 -2.189", "P -2.459 2.123 1.841", "F 0.617 -1.911 -1.659", "F -1.665 -2.948 0.020", "O 2.932 -1.143 1.503", "O 2.838 -0.452 -1.174", "O 0.274 -1.206 1.688", "H -2.939 -0.666 -1.248", "H 0.099 1.374 -1.125", "H -1.019 1.773 -3.117", "H -1.720 1.215 -1.832", "H -1.643 2.694 0.831", "H -1.591 1.027 2.083", "H 1.440 0.603 -0.738", "H 1.936 -1.211 1.607", "H 3.265 -2.037 1.670", "H 2.996 -0.722 -0.237", "H 2.154 -1.090 -1.482", "H -0.043 -1.982 2.174", "H -1.924 2.925 2.886"], "intermediate 3": ["O 0.004 -1.221 -1.219", "In 1.379 0.454 -0.572", "O 0.450 1.436 1.029", "O -1.603 -1.806 0.775", "P 3.494 0.738 -1.905", "F 2.091 -1.073 0.806", "F 0.055 1.551 -1.910", "O -2.520 1.350 -1.682", "O 0.487 -2.139 2.531", "O -2.172 0.855 1.047", "H -0.558 -0.908 -1.947", "H 1.147 -1.758 1.886", "H -1.899 -0.875 0.948", "H -0.634 -1.490 -0.478", "H 4.328 0.828 -0.756", "H 3.343 2.147 -2.034", "H 0.847 1.124 1.856", "H -2.913 2.206 -1.909", "H -1.538 1.467 -1.812", "H 0.763 -3.057 2.671", "H -0.928 -1.989 1.474", "H -1.204 1.099 1.086", "H -2.419 1.058 0.115"]}, "run_times": ["search by a learned potential (OrbMol-v2) plus a model of solvation, 6 runs (11 to 23 atoms): 74 to 1,534 s each on 16 vCPUs (AMD EPYC).", "convergence of saddles, with the descents to their ends, by B3LYP-D4 in C-PCM water, in PySCF, 7 runs (23 atoms): 483 to 1,105 s each on 8 vCPUs (AMD EPYC, Intel Xeon).", "relaxation of the lowest candidates by B3LYP-D4 in C-PCM water, in PySCF, 7 runs (23 atoms): 73 to 493 s each on 8 vCPUs (AMD EPYC, Intel Xeon).", "vibrations by B3LYP-D4 in C-PCM water, in PySCF, 8 runs (23 atoms): 480 to 657 s each on 16 vCPUs (AMD EPYC, Intel Xeon).", "def2-TZVPD single points in PySCF, in four functionals in SMD water, and in ωB97M-V also in C-PCM and a vacuum, 16 runs (2 to 23 atoms): 11 to 864 s each on 4 vCPUs (AMD EPYC, Intel Xeon).", "relaxation of the lowest candidates by B3LYP-D4 in C-PCM water, in PySCF, 9 runs (2 to 12 atoms): 12 to 130 s each on 4 vCPUs (AMD EPYC, Intel Xeon).", "vibrations by B3LYP-D4 in C-PCM water, in PySCF, 7 runs (2 to 12 atoms): 7 to 189 s each on 4 vCPUs (AMD EPYC, Intel Xeon).", "search by a learned potential (OrbMol-v2) plus a model of solvation, 3 runs (2 to 9 atoms): 11 to 129 s each on 4 vCPUs (AMD EPYC)."]}